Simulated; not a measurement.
{"formula": "Al2Ge2O7", "space_group": "P2_1/c", "property": "dielectric response", "method": {"name": "r²SCAN perturbation theory, at 0 K", "program": "dft", "known_error": "In our tests against measurements, in r²SCAN, electronic permittivities of main-group and closed-shell compounds were typically 4% too high (65 crystals), and static ones under 20 were 4% off (85, mostly measured at room temperature)."}, "notes": ["The indices and the reflectance, at normal incidence, hold well below the gap and above the vibrations, and the polarisability is by Clausius and Mossotti's relation. A single permittivity is a mean over directions, and the single index and the reflectance follow from the mean electronic permittivity. The principal indices are listed lowest first, and the birefringence is their spread.", "Tensors have x along a and y in the plane of a and b, and a Born tensor is that of the atom at its site's listed position, with a row for each direction of the field. An element's sites are numbered in the structure's order.", "The listed frequencies are harmonic, at Γ and transverse, with each degenerate set given once. Stability away from Γ wasn't calculated.", "The remaining notes are on the crystal's structure and ground state.", "The gap in r²SCAN is typically 20 to 30% too narrow, by our tests."], "values": {"static_permittivity": 9.41, "electronic_permittivity": 3.01, "ionic_permittivity": 6.41, "refractive_index": 1.73, "principal_refractive_indices": [1.716, 1.736, 1.751], "birefringence": 0.035, "reflectance_below_the_gap": 0.072, "electronic_polarisability_Å3_per_formula_unit": 12.0, "static_permittivity_tensor": [[9.27, 0, 2.68], [0, 8.84, 0], [2.68, 0, 10.1]], "electronic_permittivity_tensor": [[3.06, 0, 0.01], [0, 3.01, 0], [0.01, 0, 2.95]], "born_charges_e": [{"site": "Al", "mean": 2.98, "tensor": [[2.86, 0.29, 0.06], [0.03, 2.9, 0.04], [0.2, -0.21, 3.17]]}, {"site": "Ge", "mean": 3.45, "tensor": [[3.51, 0.21, -0.04], [0.16, 3.62, -0.05], [-0.1, -0.15, 3.24]]}, {"site": "O1", "mean": -1.9, "tensor": [[-1.98, 0.69, 0.76], [0.66, -1.94, -0.65], [0.87, -0.72, -1.79]]}, {"site": "O2", "mean": -1.88, "tensor": [[-1.93, -0.44, -0.16], [-0.56, -1.72, -0.06], [-0.34, -0.12, -2.01]]}, {"site": "O3", "mean": -1.69, "tensor": [[-1.43, -0.38, 0.1], [-0.22, -2.16, 0.2], [0.11, 0.35, -1.49]]}, {"site": "O4", "mean": -1.9, "tensor": [[-2.02, -0.45, -0.33], [-0.51, -1.67, -0.13], [-0.31, -0.17, -2.01]]}], "infrared_active_frequencies_cm-1": [62, 81, 104, 134, 149, 175, 183, 219, 233, 249, 303, 307, 327, 339, 357, 401, 405, 452, 495, 497, 545, 559, 596, 610, 626, 689, 733, 834, 859, 904, 944, 1046, 1079], "permittivity_that_each_adds": [0.57, 0.74, 0.0, 0.52, 0.17, 0.25, 0.04, 0.91, 0.0, 0.45, 0.39, 0.11, 0.02, 0.12, 0.02, 0.0, 0.02, 0.1, 0.0, 0.25, 0.67, 0.02, 0.02, 0.0, 0.26, 0.37, 0.15, 0.0, 0.01, 0.09, 0.08, 0.04, 0.03], "other_optical_frequencies_cm-1": [104, 140, 144, 159, 219, 227, 255, 267, 321, 325, 332, 361, 366, 375, 409, 414, 471, 496, 496, 551, 561, 616, 619, 661, 692, 816, 844, 859, 913, 921], "highest_polar_longitudinal_frequency_cm-1": 1105}, "structure": {"cell": {"a": 4.972, "b": 9.604, "c": 5.405, "beta": 104.47}, "sites": [["Al", "4e", 0.335, 0.1912, 0.6622], ["Ge", "4e", 0.1613, 0.6017, 0.3199], ["O", "2a", 0, 0, 0], ["O", "4e", 0.1016, 0.2194, 0.3303], ["O", "4e", 0.3067, 0.0092, 0.6436], ["O", "4e", 0.4306, 0.7113, 0.4969]], "relaxed_in": "r²SCAN", "starting_structure": "a calculated one from the Alexandria database"}, "ground_state": {"method": "r²SCAN", "program": "dft", "energy_above_hull_meV_per_atom": 73, "magnetic_order": "none"}, "notes_on_the_results": {"notes": ["Of the 6.41 that the ions add to the mean permittivity, 0.91 comes from the vibration at 219 cm⁻¹ (kinetic energy 77% O and 21% Ge), 0.74 from that at 81 cm⁻¹ (88% O and 11% Ge) and 0.67 from that at 545 cm⁻¹ (55% O and 38% Al). The lowest vibration that adds 0.1 or more is at 62 cm⁻¹ (95% O), and adds 0.57. The polar vibrations' mean frequency, weighted by what each adds and taken over inverse squares, is 136 cm⁻¹.", "The lowest optical vibration's kinetic energy is 95% O, and the highest one's 90% O.", "The structure's symmetry forbids piezoelectricity.", "The remaining notes are on the crystal's structure and ground state.", "Another structure of this formula, a measured one (COD 1001676) in space group C2/c, lies 45 meV per atom below the crystal."]}, "run_times": {"this_property": ["r²SCAN DFPT Γ-point phonons, permittivity and Born charges with their ground state (22 atoms, 40 k-points, further k-points of its own for the field's response): 59 s on 16 vCPUs (AMD EPYC)."]}}